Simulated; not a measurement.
{"series": "Binding of H₂PO₄⁻, to give Ga(III) with n × phosphate, at a net charge of +3 − n", "what_changes": "the number of ligands, n", "about": "These values are gathered from the members' own records, and the series may have further members that aren't given here. A pair of members is compared in the methods that have both. The methods disagree on it if two put it in opposite orders, each by more than any stated margin, and it's otherwise too close to tell if one is within that margin. Signs are counted likewise. A percentage is null where the mean size is within the margin. Agreement between methods doesn't show that they're right.", "quantities": [{"quantity": "log₁₀ K of binding, with 12 outer waters", "methods_and_checks": ["Single points in def2-TZVPD and SMD water, with any CCSD(T) in a local approximation (DLPNO) and near its basis limit, on B3LYP-D4's structures and vibrations of the lowest forms that a learned potential proposed, at 25 °C. Any CCSD(T) has ωB97M-V's outer waters. All methods share their arrangements, which scatter by about 6 kJ/mol a solute, so small differences between members may be chance. Against 553 binding constants that were measured, or follow from measured constants, ωB97M-V's values with 12 outer waters were 2.5 powers of ten off on average (50% of their mean size), with a mean error of +1.8. The other methods' average misses were: PBE0-D3(BJ) 3.3, r²SCAN-D4 2.9, CCSD(T) 2.5 (on 131). Between like-charged cases that differ only in the ion or the ligand, the 2741 changes were off by 67% of their measured mean size, and 92% of the 1754 of a power of ten or more had the right sign. Within one oxidation state, the 2708 changes were off by 67% of their measured mean size, and 92% of the 1736 of a power of ten or more had the right sign. The check of ωB97M-V, whose marks were 2 powers of ten, 50% and 85%, was missed."], "members": [{"member": "n = 1", "note": "[Ga(H₂O)₆]³⁺ + H₂PO₄⁻ ⇌ [Ga(H₂PO₄)(H₂O)₅]²⁺ + H₂O.", "ωB97M-V": 3.1, "PBE0-D3(BJ)": 3.8, "r²SCAN-D4": 2.5, "CCSD(T)": 3.7}, {"member": "n = 2", "note": "[Ga(H₂PO₄)(H₂O)₅]²⁺ + H₂PO₄⁻ ⇌ [Ga(H₂PO₄)₂(H₂O)₄]⁺ + H₂O.", "ωB97M-V": -0.6, "PBE0-D3(BJ)": -0.6, "r²SCAN-D4": -1.2}, {"member": "n = 3", "note": "[Ga(H₂PO₄)₂(H₂O)₄]⁺ + H₂PO₄⁻ ⇌ [Ga(H₂PO₄)₃(H₂O)₃] + H₂O. Its record lists a doubt.", "ωB97M-V": 0.8, "PBE0-D3(BJ)": 1.9, "r²SCAN-D4": 0.3}], "agreement": {"margin": 0.5, "all methods": {"on_each_member's_sign": {"agree": 2, "disagree": 0, "too_close_to_tell": 1}, "on_each_pair's_order": {"agree": 3, "disagree": 0}}, "PBE0-D3(BJ) against ωB97M-V": {"on_each_member's_sign": {"agree": 3, "disagree": 0}, "on_each_pair's_order": {"agree": 3, "disagree": 0}, "mean_difference": 0.6, "mean_absolute_difference_as_percent_of_the_mean_size": 40.0, "mean_absolute_difference_in_changes_between_members_as_percent_of_their_mean_size": 29.7}, "r²SCAN-D4 against ωB97M-V": {"on_each_member's_sign": {"agree": 2, "disagree": 0, "too_close_to_tell": 1}, "on_each_pair's_order": {"agree": 3, "disagree": 0}, "mean_difference": -0.567, "mean_absolute_difference_as_percent_of_the_mean_size": 37.8, "mean_absolute_difference_in_changes_between_members_as_percent_of_their_mean_size": 2.7}}}, {"quantity": "log₁₀ K of binding, with no outer waters", "methods_and_checks": ["Single points in def2-TZVPD and SMD water, with any CCSD(T) in a local approximation (DLPNO) and near its basis limit, on B3LYP-D4's structures and vibrations of the lowest forms that a learned potential proposed, at 25 °C. Each species' form was chosen by ωB97M-V, allowing for outer waters, and so needn't be its lowest without them, or in another method. Against 553 binding constants that were measured, or follow from measured constants, ωB97M-V's values with no outer waters were 9.3 powers of ten off on average (185% of their mean size), with a mean error of +9.3. The other methods' average misses were: PBE0-D3(BJ) 10.0, r²SCAN-D4 10.1, LC-ωPBE-D3(BJ) 10.4, CCSD(T) 9.1 (on 188). Between like-charged cases that differ only in the ion or the ligand, the 2741 changes were off by 121% of their measured mean size, and 93% of the 1754 of a power of ten or more had the right sign. Within one oxidation state, the 2708 changes were off by 120% of their measured mean size, and 93% of the 1736 of a power of ten or more had the right sign. The check of ωB97M-V, whose marks were 2 powers of ten, 50% and 85%, was missed."], "members": [{"member": "n = 1", "note": "[Ga(H₂O)₆]³⁺ + H₂PO₄⁻ ⇌ [Ga(H₂PO₄)(H₂O)₅]²⁺ + H₂O.", "ωB97M-V": 11.2, "PBE0-D3(BJ)": 11.9, "r²SCAN-D4": 11.8, "LC-ωPBE-D3(BJ)": 11.6, "CCSD(T)": 11.9}, {"member": "n = 2", "note": "[Ga(H₂PO₄)(H₂O)₅]²⁺ + H₂PO₄⁻ ⇌ [Ga(H₂PO₄)₂(H₂O)₄]⁺ + H₂O.", "ωB97M-V": 10.6, "PBE0-D3(BJ)": 10.8, "r²SCAN-D4": 11.1, "LC-ωPBE-D3(BJ)": 10.9}, {"member": "n = 3", "note": "[Ga(H₂PO₄)₂(H₂O)₄]⁺ + H₂PO₄⁻ ⇌ [Ga(H₂PO₄)₃(H₂O)₃] + H₂O. Its record lists a doubt.", "ωB97M-V": 9.0, "PBE0-D3(BJ)": 10.1, "r²SCAN-D4": 9.8, "LC-ωPBE-D3(BJ)": 9.7}], "agreement": {"margin": 0.5, "all methods": {"on_each_member's_sign": {"agree": 3, "disagree": 0}, "on_each_pair's_order": {"agree": 3, "disagree": 0}}, "PBE0-D3(BJ) against ωB97M-V": {"on_each_member's_sign": {"agree": 3, "disagree": 0}, "on_each_pair's_order": {"agree": 3, "disagree": 0}, "mean_difference": 0.667, "mean_absolute_difference_as_percent_of_the_mean_size": 6.5, "mean_absolute_difference_in_changes_between_members_as_percent_of_their_mean_size": 40.9}, "r²SCAN-D4 against ωB97M-V": {"on_each_member's_sign": {"agree": 3, "disagree": 0}, "on_each_pair's_order": {"agree": 3, "disagree": 0}, "mean_difference": 0.633, "mean_absolute_difference_as_percent_of_the_mean_size": 6.2, "mean_absolute_difference_in_changes_between_members_as_percent_of_their_mean_size": 13.6}, "LC-ωPBE-D3(BJ) against ωB97M-V": {"on_each_member's_sign": {"agree": 3, "disagree": 0}, "on_each_pair's_order": {"agree": 3, "disagree": 0}, "mean_difference": 0.467, "mean_absolute_difference_as_percent_of_the_mean_size": 4.5, "mean_absolute_difference_in_changes_between_members_as_percent_of_their_mean_size": 18.2}}}, {"quantity": "the product's shortest bond from the centre to that ligand, in Å", "methods_and_checks": ["B3LYP-D4 in C-PCM water, with no outer waters. Each species' form was chosen by ωB97M-V, allowing for outer waters, and so needn't be its lowest without them, or in another method."], "members": [{"member": "n = 1", "note": "In [Ga(H₂PO₄)(H₂O)₅]²⁺.", "B3LYP-D4": 1.91}, {"member": "n = 2", "note": "In [Ga(H₂PO₄)₂(H₂O)₄]⁺.", "B3LYP-D4": 1.94}, {"member": "n = 3", "note": "In [Ga(H₂PO₄)₃(H₂O)₃].", "B3LYP-D4": 1.929}]}]}